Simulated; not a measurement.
{"formula": "BiFe2InO6", "space_group": "R3", "property": "electric field gradients and quadrupole couplings", "method": {"name": "r²SCAN+U (U = 2.5 eV on Fe)", "program": "dft", "known_error": "In our tests on 74 crystals, none a known magnet or with a U, 83 quadrupole couplings lay typically 10% from the measured ones, but small ones can be far off, and in four salts with nearly degenerate d orbitals Fe's Mössbauer splittings were mostly 1.6 to 3 times too large."}, "notes": ["The gradients are for atoms at rest. Vzz is the tensor's principal value of largest size. A coupling is the size of eQVzz/h, for the isotope's tabulated quadrupole moment Q (Stone, IAEA, INDC(NDS)-0833, 2021, and for Bi arXiv:2503.19488). A site's number counts its element's sites in the structure's order. The gradients are calculated with harder PAW data than usual, which can change the gradients at elements other than Bi by about a tenth.", "Spin–orbit coupling is left out, which can move the gradients at and beside Bi and In. In our tests it moved some heavy elements' by next to nothing, and Bi's in Bi₂Se₃ by over half.", "The gradients are those of the magnetic state, whose order, uneven filling of the orbitals or slight distortion can give a site a gradient or an asymmetry that the structure's symmetry forbids. Where it makes a site's atoms differ, the largest is given. An NQR line leaves out the hyperfine field of that order, which would split it.", "The remaining notes are on the crystal's structure and ground state.", "In our tests on oxides, the gap in r²SCAN with a U missed measured ones by 0.5 eV on average, and was about as often too wide as too narrow.", "r²SCAN+U can choose the wrong magnetic order, or give one to a crystal that really has none."], "structure": {"cell": {"a": 5.43, "c": 13.953}, "sites": [["Bi", "3a", 0, 0, 0], ["Fe", "3a", 0, 0, 0.2253], ["Fe", "3a", 0, 0, 0.7244], ["In", "3a", 0, 0, 0.5081], ["O", "9b", 0.0527, 0.7023, 0.7912], ["O", "9b", 0.0933, 0.3506, 0.2917]], "relaxed_in": "r²SCAN+U (U = 2.5 eV on Fe)", "starting_structure": "a calculated one from the Alexandria database"}, "values": {"sites": {"Bi": {"Vzz_1e21_V_per_m2": 3.92, "asymmetry": 0.0, "Vzz_axis": "along c", "isotope": "209Bi", "quadrupole_coupling_size_MHz": 40.0, "highest_NQR_line_MHz": 6.67}, "Fe1": {"Vzz_1e21_V_per_m2": 2.46, "asymmetry": 0.0}, "Fe2": {"Vzz_1e21_V_per_m2": 1.13, "asymmetry": 0.0}, "In": {"Vzz_1e21_V_per_m2": 5.45, "asymmetry": 0.0, "isotope": "115In", "quadrupole_coupling_size_MHz": 102, "highest_NQR_line_MHz": 17.0}, "O1": {"Vzz_1e21_V_per_m2": -3.39, "asymmetry": 0.61, "isotope": "17O", "quadrupole_coupling_size_MHz": 2.1, "highest_NQR_line_MHz": 0.591}, "O2": {"Vzz_1e21_V_per_m2": 3.07, "asymmetry": 0.74, "isotope": "17O", "quadrupole_coupling_size_MHz": 1.9, "highest_NQR_line_MHz": 0.524}}}, "ground_state": {"method": "r²SCAN+U", "program": "dft", "energy_above_hull_meV_per_atom": 52, "magnetic_order": "ferrimagnetic"}, "notes_on_the_results": {"notes": ["By Löwdin's projections, Bi's p orbital along the axis of Vzz holds 0.54 electrons, and the two across it 0.54 each on average. These counts move charge from anions to cations, so they compare only between sites with like neighbours, and to about 0.03 electron. In our tests an imbalance of under 0.2 electron followed the gradient poorly."]}, "run_times": {"this_property": ["r²SCAN+U single point with electric field gradients (10 atoms, 7×7×7 k-mesh, spin-polarised, 800 eV cutoff): 66 s on 4 vCPUs (AMD EPYC).", "r²SCAN+U single point (10 atoms, 7×7×7 k-mesh, spin-polarised): 41 s on 4 vCPUs (AMD EPYC).", "Together these used 7.1 vCPU-minutes."]}}